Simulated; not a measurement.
{"material": "amorphous SiO₂/largely crystalline HfO₂ with an oxide layer of 50% Ag and 50% Lu, at 10.9×10¹⁴ cations/cm²", "family": "thinner and thicker dipole layers between amorphous silica and largely crystalline hafnia", "design": {"dopant": "Lu", "codopant": "Ag", "share": 50, "cations": 12}, "added_cations_1e14_per_cm2": {"Ag": 5.44, "Lu": 5.44}, "method": "Learned potentials made this structure. NEP89 quenched the two films, and PET-MAD relaxed them, and then, with every mass set to 25 u, melted the middle of the stack at 5000 K, held it at 3200 K for 4.5 ps, cooled it to 1400 K in 9 ps and then to 100 K, and relaxed it. r²SCAN at 500 eV (PAW, Γ point, dipole correction) then relaxed it for up to 12 steps, towards 0.12 eV/Å. Atoms tagged 0 stayed where the potentials put them, and those tagged 2 moved as one body. The undoped stacks' and crystalline oxides' values were calculated beforehand in the DFT code, with the same PAW files. A threshold shift is the vacuum step of a blank, which is the same stack with a layer of HfO₂, less this stack's. The blank's layer has as many cations as this one. What HSE06 adds to the blank is taken from a blank with eight. No cell was tested for whether bonds still join the silica to the hafnia.", "check_against_measurements": "At this dose the method failed its check. With La, Al and Y, mean shifts from the blank were 0.37 V off, where predicting no shift gives 0.29, though the three came out in the measured order. From the stack with no layer, which wasn't the check's zero, they were 0.20 V off. The measured values were interpolated or scaled from other doses, and the other elements and quantities are unchecked at this one. No measured shift was compared for Ag. No measured shift was compared for Lu.", "limits": "There is no silicon channel, gate metal or fixed charge, and the layer was put at the interface by hand. The potentials have no explicit long-range electrostatics. PET-MAD's energies favour large dipoles more than r²SCAN's do, so it probably exaggerates differences between layers. The slab's free faces can set its gap. The melt's height is fixed by an assumed volume for each oxide, which the added thickness mostly repeats.", "note": "This is one small glass. Its step scatters from glass to glass by 0.6 to 1.2 V, depending on the layer, so only the mean of many is a prediction. A state's shares are as the DFT code divides it among the atoms, and another division would give other shares.", "zero_of_the_shifts": "The blank only adds HfO₂ to HfO₂, which should shift nothing, yet its vacuum step lies 0.41 ± 0.05 V from that of the stack with no layer, for an unknown cause. So the zero of these shifts is unsure by about that much, and those from the blank were mostly more negative than the measured ones.", "threshold_shift_of_all_cells_V": {"mean": -1.001, "standard_error": 0.092, "cells": 122, "mean_from_the_stack_with_no_layer": -0.573}, "r2SCAN": {"vacuum_step_hafnia_less_silica_eV": 0.104, "slab_gap_eV": 1.108, "highest_filled_state_shares": {"Si": 0.0, "O": 0.43, "Hf": 0.04, "Ag": 0.54, "Lu": 0.0}, "lowest_empty_state_shares": {"Si": 0.04, "O": 0.37, "Hf": 0.0, "Ag": 0.58, "Lu": 0.0}, "threshold_shift_V": -1.628, "largest_force_left_eV_per_angstrom": 0.192, "dopants": {"Ag": {"effective_coordination_number": 2.87, "oxygen_bond_angstrom": 2.242, "share_of_its_oxygens_on_Si": 0.37, "share_of_its_oxygens_on_Hf": 0.58}, "Lu": {"effective_coordination_number": 5.07, "oxygen_bond_angstrom": 2.204, "share_of_its_oxygens_on_Si": 0.33, "share_of_its_oxygens_on_Hf": 0.62}}, "Si_O_Si_bridges": 44, "oxygens_on_one_Si": 8, "O_O_bonds": 0}, "structure_from_the_learned_potentials": {"cell_angstrom": [10.5, 10.5, 30.0], "elements": "Si O O O O O O O O O Si Si O Si O O O O O Si O O Si Si Si O O Si O O O O O Si Si Si Si O O O Si O Si O O Si O Si O O O O O O O Si Si O O Si O Si Si O O Si O O O O O Si Hf Hf O Hf Hf O O O Hf O Hf O O O O O O O O O O O Hf Hf O O O O O O O O O O O Hf O O O Hf O Hf Hf O Hf O O Hf O Hf Hf O O Hf O O Hf O O Hf Hf O Hf O O O Hf O Hf O O Hf O Ag O Ag O Ag Lu O Ag Lu Ag O O Lu Ag O O Lu Lu O Lu O O O", "tags": "010010000000111110100001100110100011110101010110101010110010011000011110111212122212222222211122112221121221121212111212122211122111212111121221111111111111111111111111", "positions_angstrom": [[1.001, 0.464, 6.443], [0.654, 10.068, 10.677], [0.733, 9.462, 5.817], [10.414, 1.648, 6.102], [3.572, 10.162, 13.593], [9.079, 9.995, 8.781], [3.467, 5.588, 7.656], [7.79, 6.24, 5.455], [2.524, 7.428, 5.83], [0.857, 7.606, 7.768], [3.625, 1.691, 6.907], [9.263, 5.832, 6.038], [9.824, 3.819, 11.194], [4.719, 10.053, 12.453], [7.323, 4.248, 12.633], [1.982, 3.38, 14.211], [7.04, 6.618, 11.739], [1.061, 4.887, 8.005], [1.518, 1.798, 12.118], [0.24, 6.236, 8.398], [2.949, 3.075, 7.394], [9.174, 3.035, 8.135], [0.988, 7.881, 6.166], [6.911, 5.058, 11.313], [4.28, 3.574, 10.701], [4.939, 6.402, 5.507], [7.831, 2.153, 6.077], [2.122, 3.254, 12.614], [0.255, 6.164, 10.022], [4.55, 7.909, 7.588], [4.982, 2.284, 10.011], [6.599, 3.22, 8.135], [0.977, 0.293, 8.049], [2.572, 4.368, 8.268], [9.409, 2.308, 10.973], [10.467, 0.22, 9.301], [0.107, 5.238, 11.43], [7.378, 9.028, 10.637], [10.41, 6.859, 5.446], [5.226, 8.497, 12.224], [3.802, 6.824, 6.622], [7.925, 2.277, 10.313], [9.294, 2.764, 6.511], [7.753, 4.795, 9.913], [5.089, 1.95, 6.239], [6.297, 7.914, 11.179], [3.046, 4.086, 9.77], [7.906, 3.385, 9.112], [3.679, 3.175, 12.149], [3.947, 0.714, 8.14], [0.15, 1.772, 15.027], [9.305, 6.053, 7.662], [10.381, 1.733, 9.808], [6.349, 5.993, 7.617], [1.539, 4.612, 11.926], [0.616, 3.329, 15.188], [7.565, 9.588, 9.111], [6.233, 4.165, 5.68], [0.668, 9.98, 13.327], [6.339, 5.727, 6.011], [6.504, 0.295, 8.885], [5.005, 0.782, 9.437], [0.524, 0.509, 12.136], [2.498, 0.951, 5.996], [7.126, 8.416, 8.092], [6.422, 2.822, 6.548], [9.533, 4.225, 5.786], [9.828, 6.123, 12.468], [5.47, 7.388, 9.868], [5.37, 4.725, 10.893], [4.431, 10.408, 10.752], [5.906, 7.376, 8.322], [0.429, 0.038, 18.96], [7.172, 5.733, 18.602], [5.618, 9.566, 18.322], [8.973, 7.008, 24.126], [8.987, 8.199, 20.372], [1.969, 8.262, 22.541], [3.535, 9.452, 20.786], [1.972, 0.287, 22.736], [3.722, 9.674, 23.025], [5.471, 8.262, 22.543], [3.766, 5.302, 19.079], [0.225, 5.858, 24.549], [3.722, 3.051, 24.496], [8.972, 5.535, 22.74], [0.222, 8.298, 24.498], [5.47, 3.011, 22.54], [7.218, 3.05, 24.496], [7.221, 8.3, 24.501], [3.723, 0.611, 24.55], [7.627, 1.531, 17.736], [5.257, 6.497, 18.42], [1.072, 3.713, 16.695], [3.722, 4.423, 23.025], [0.222, 9.673, 23.028], [0.235, 4.139, 20.912], [5.618, 3.925, 18.695], [0.222, 3.05, 24.494], [7.221, 0.611, 24.554], [1.972, 3.013, 22.54], [2.07, 9.037, 18.684], [10.397, 1.818, 19.837], [3.722, 5.86, 24.552], [2.075, 4.035, 18.984], [8.971, 8.262, 22.543], [5.474, 0.286, 22.736], [7.082, 0.132, 19.243], [3.785, 3.785, 20.795], [5.471, 5.537, 22.736], [0.176, 0.134, 17.008], [7.221, 9.673, 23.03], [2.268, 1.153, 19.335], [1.973, 7.007, 24.123], [3.808, 10.317, 18.958], [7.478, 1.783, 20.408], [7.045, 8.009, 16.11], [8.971, 0.286, 22.74], [3.214, 6.507, 20.496], [5.472, 1.758, 24.123], [8.916, 4.43, 18.722], [8.972, 1.758, 24.125], [5.471, 7.008, 24.126], [7.22, 5.861, 24.55], [2.491, 6.21, 17.788], [1.915, 7.99, 20.44], [7.964, 7.314, 17.709], [0.222, 0.61, 24.55], [1.973, 1.76, 24.123], [6.966, 4.943, 16.546], [0.199, 7.036, 19.738], [1.77, 2.8, 20.435], [7.22, 4.424, 23.025], [0.32, 9.444, 20.851], [0.223, 4.423, 23.024], [5.103, 8.21, 15.715], [7.188, 4.25, 20.9], [3.362, 10.223, 16.712], [8.946, 3.225, 20.358], [1.974, 5.538, 22.733], [6.514, 2.988, 16.864], [3.718, 8.301, 24.495], [8.971, 3.012, 22.541], [5.68, 2.902, 20.478], [4.978, 2.017, 16.136], [2.694, 9.033, 9.89], [7.748, 6.726, 20.251], [10.194, 7.329, 15.363], [8.978, 9.75, 18.956], [0.007, 8.039, 12.754], [0.525, 5.257, 18.27], [7.338, 9.48, 20.9], [6.617, 2.266, 12.924], [8.092, 4.876, 14.573], [5.482, 7.753, 20.352], [1.571, 8.284, 15.602], [8.099, 7.007, 14.821], [8.848, 0.96, 16.021], [3.077, 2.828, 16.673], [9.52, 1.199, 12.145], [7.738, 2.682, 15.319], [1.59, 10.357, 15.319], [3.212, 7.954, 16.779], [5.127, 1.201, 19.618], [5.13, 10.469, 15.326], [10.06, 4.444, 14.759], [7.354, 9.929, 15.72], [5.93, 0.328, 13.164]]}, "structure_after_r2SCAN": {"cell_angstrom": [10.5, 10.5, 30.0], "elements": "Si O O O O O O O O O Si Si O Si O O O O O Si O O Si Si Si O O Si O O O O O Si Si Si Si O O O Si O Si O O Si O Si O O O O O O O Si Si O O Si O Si Si O O Si O O O O O Si Hf Hf O Hf Hf O O O Hf O Hf O O O O O O O O O O O Hf Hf O O O O O O O O O O O Hf O O O Hf O Hf Hf O Hf O O Hf O Hf Hf O O Hf O O Hf O O Hf Hf O Hf O O O Hf O Hf O O Hf O Ag O Ag O Ag Lu O Ag Lu Ag O O Lu Ag O O Lu Lu O Lu O O O", "tags": "010010000000111110100001100110100011110101010110101010110010011000011110111212122212222222211122112221121221121212111212122211122111212111121221111111111111111111111111", "positions_angstrom": [[1.001, 0.464, 6.443], [0.673, 10.048, 10.641], [0.733, 9.462, 5.817], [10.414, 1.648, 6.102], [3.742, 10.245, 13.454], [9.079, 9.995, 8.781], [3.467, 5.588, 7.656], [7.79, 6.24, 5.455], [2.524, 7.428, 5.83], [0.857, 7.606, 7.768], [3.625, 1.691, 6.907], [9.263, 5.832, 6.038], [9.86, 3.766, 11.195], [4.875, 10.054, 12.346], [7.418, 4.252, 12.641], [2.332, 3.302, 14.106], [7.116, 6.611, 11.736], [1.061, 4.887, 8.005], [1.598, 1.76, 12.009], [0.24, 6.236, 8.398], [2.949, 3.075, 7.394], [9.174, 3.035, 8.135], [0.988, 7.881, 6.166], [6.981, 5.043, 11.328], [4.368, 3.581, 10.626], [4.939, 6.402, 5.507], [7.831, 2.153, 6.077], [2.254, 3.191, 12.515], [0.248, 6.133, 10.034], [4.55, 7.909, 7.588], [5.036, 2.303, 9.912], [6.599, 3.22, 8.135], [0.977, 0.293, 8.049], [2.572, 4.368, 8.268], [9.419, 2.264, 10.969], [10.473, 0.205, 9.292], [0.159, 5.165, 11.424], [7.394, 9.008, 10.624], [10.41, 6.859, 5.446], [5.222, 8.452, 12.159], [3.802, 6.824, 6.622], [7.935, 2.267, 10.307], [9.294, 2.764, 6.511], [7.805, 4.793, 9.911], [5.089, 1.95, 6.239], [6.339, 7.876, 11.163], [3.105, 4.119, 9.75], [7.906, 3.385, 9.112], [3.792, 3.103, 12.038], [3.947, 0.714, 8.14], [0.577, 1.58, 14.73], [9.305, 6.053, 7.662], [10.377, 1.716, 9.784], [6.349, 5.993, 7.617], [1.604, 4.553, 11.882], [1.004, 3.108, 15.093], [7.565, 9.588, 9.111], [6.233, 4.165, 5.68], [0.812, 9.892, 13.229], [6.339, 5.727, 6.011], [6.504, 0.295, 8.885], [5.02, 0.79, 9.399], [0.587, 0.487, 12.109], [2.498, 0.951, 5.996], [7.126, 8.416, 8.092], [6.422, 2.822, 6.548], [9.533, 4.225, 5.786], [9.877, 5.985, 12.532], [5.501, 7.34, 9.866], [5.446, 4.728, 10.876], [4.499, 10.414, 10.706], [5.906, 7.376, 8.322], [1.13, -0.256, 18.636], [7.94, 5.325, 18.533], [6.357, 9.174, 18.018], [9.712, 6.652, 23.732], [9.613, 7.804, 19.836], [2.708, 7.906, 22.147], [4.244, 9.102, 20.391], [2.711, -0.068, 22.342], [4.461, 9.318, 22.631], [6.211, 7.906, 22.149], [4.527, 5.079, 18.578], [0.964, 5.502, 24.155], [4.461, 2.695, 24.102], [9.711, 5.18, 22.346], [0.961, 7.942, 24.104], [6.209, 2.656, 22.146], [7.957, 2.694, 24.102], [7.96, 7.945, 24.107], [4.462, 0.255, 24.156], [8.358, 1.403, 17.528], [6.094, 6.305, 17.86], [1.53, 3.251, 16.603], [4.461, 4.067, 22.631], [0.961, 9.317, 22.634], [0.992, 3.831, 20.462], [6.286, 3.722, 18.397], [0.962, 2.694, 24.1], [7.96, 0.255, 24.16], [2.711, 2.657, 22.146], [2.724, 8.708, 18.312], [11.141, 1.494, 19.521], [4.462, 5.504, 24.158], [2.944, 3.713, 18.593], [9.71, 7.906, 22.149], [6.213, -0.069, 22.342], [7.81, -0.138, 18.927], [4.509, 3.474, 20.469], [6.21, 5.181, 22.343], [0.818, -0.033, 16.723], [7.96, 9.317, 22.636], [3.0, 0.824, 19.036], [2.712, 6.652, 23.729], [4.497, 10.003, 18.588], [8.153, 1.42, 20.177], [7.279, 7.771, 16.45], [9.71, -0.07, 22.347], [3.928, 6.201, 20.029], [6.212, 1.402, 23.73], [9.641, 4.121, 18.448], [9.711, 1.403, 23.731], [6.21, 6.652, 23.732], [7.959, 5.506, 24.156], [3.183, 5.879, 17.335], [2.599, 7.675, 20.077], [8.757, 7.086, 17.871], [0.962, 0.255, 24.156], [2.712, 1.404, 23.729], [7.731, 4.658, 16.372], [0.903, 6.691, 19.381], [2.559, 2.509, 20.062], [7.96, 4.068, 22.631], [0.995, 9.09, 20.448], [0.962, 4.068, 22.63], [5.535, 8.018, 15.483], [7.902, 3.902, 20.456], [3.962, 10.012, 16.476], [9.675, 2.81, 20.011], [2.714, 5.182, 22.339], [7.192, 2.742, 16.55], [4.457, 7.946, 24.101], [9.71, 2.656, 22.147], [6.357, 2.577, 20.107], [5.566, 1.799, 15.94], [2.69, 8.94, 10.273], [8.379, 6.34, 20.209], [10.484, 7.552, 15.56], [9.665, 9.535, 18.55], [0.103, 7.923, 12.835], [1.224, 4.871, 18.104], [8.054, 9.132, 20.491], [6.764, 2.237, 13.021], [8.62, 4.986, 14.377], [6.179, 7.316, 20.006], [1.972, 8.213, 15.244], [8.463, 6.987, 15.053], [9.388, 0.616, 15.795], [3.598, 2.452, 16.463], [9.574, 1.145, 12.125], [8.258, 2.286, 14.981], [2.138, 10.307, 14.997], [3.59, 7.741, 16.385], [5.84, 0.91, 19.156], [5.73, 10.249, 15.161], [10.484, 4.285, 14.789], [7.768, 9.659, 15.773], [6.194, 0.199, 12.984]]}, "run_times": ["melt and quench of 2 cells with the learned potential PET-MAD, 64 runs (168 atoms): 2,308 to 5,326 s each on 4 vCPUs (AMD EPYC, Intel Xeon).", "r²SCAN relaxation, 125 runs (168 atoms): 147 to 1,434 s each on 16 vCPUs (AMD EPYC, Intel Xeon).", "HSE06 single point, 4 runs (168 atoms): 546 to 1,213 s each on 16 vCPUs (AMD EPYC, Intel Xeon)."]}